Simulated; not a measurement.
{"formula": "Sc2ZrRh", "space_group": "P4/mmm", "property": "electric field gradients and quadrupole couplings", "method": {"name": "r²SCAN", "program": "dft", "known_error": "In our tests on 74 crystals, none a known magnet or with a U, 83 quadrupole couplings lay typically 10% from the measured ones, but small ones can be far off, and in four salts with nearly degenerate d orbitals Fe's Mössbauer splittings were mostly 1.6 to 3 times too large."}, "notes": ["The gradients are those of the magnetic state, whose order, uneven filling of the orbitals or slight distortion can give a site a gradient or an asymmetry that the structure's symmetry forbids."], "caution": "Some of these results are doubtful; see the notes after them.", "structure": {"cell": {"a": 3.236, "c": 7.705}, "sites": [["Sc", "2g", 0, 0, 0.2955], ["Zr", "1c", 0.5, 0.5, 0], ["Rh", "1d", 0.5, 0.5, 0.5]], "relaxed_in": "r²SCAN", "starting_structure": "a calculated one from the Alexandria database"}, "values": {"sites": null}, "ground_state": {"method": "r²SCAN", "program": "dft", "energy_above_hull_meV_per_atom": 67, "magnetic_order": "antiferromagnetic"}, "notes_on_the_results": {"notes": ["The gradients are for atoms at rest. Vzz is the tensor's principal value of largest size, in 10²¹ V/m², and η its asymmetry. C_Q is the size of eQVzz/h, for ⁴⁵Sc, which has spin 7/2 and Q = −220 mb (Stone, IAEA, INDC(NDS)-0833, 2021). None is given as a value, since a gradient at Sc didn't settle.", "The gradient at Sc didn't settle, since its Vzz of about −0.24 changes by 0.11 on a coarser mesh of k-points.", "Vzz at other sites: Zr +3.59, Rh +0.78. Vzz at Rh is unsure, since it changes much with the k-points.", "At another element's site that isn't called unsure, a coarser mesh of k-points may change the gradient by up to a quarter, or by 0.04 × 10²¹ V/m² where it is small.", "The remaining notes are on the crystal's structure and ground state.", "DFT often gives a metal weak moments that the real one lacks, so this one's may not be real."]}, "run_times": {"this_property": ["r²SCAN single point with electric field gradients, 2 runs (4 atoms, spin-polarised): 37 s (4,732 k-points) and 1.8 min (12,500 k-points) on 16 vCPUs (AMD EPYC)."]}}